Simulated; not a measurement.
{"formula": "Rb6NpO6", "space_group": "R-3", "property": "refractive index and optical absorption", "method": {"name": "r²SCAN by independent particles, moved to HSE06's gap, without excitons, local fields, phonons or spin–orbit coupling", "program": "dft", "known_error": "We have no test on magnets, and in our tests on 54 other crystals with direct gaps over 1.2 eV, it missed the refractive index measured below the gap by 3% on average."}, "notes": ["Spin–orbit coupling, which is left out, splits a partly filled f shell, and may change the gap and this spectrum markedly.", "The onsets share the error of HSE06's gap. We have no test on such magnets, and in our tests on four magnetic dioxides of actinides HSE06 missed the measured gap by 0.3 eV on average.", "The remaining notes are on the crystal's structure and ground state.", "A partly filled 5f shell has several states in r²SCAN, and a calculation can end in one that is up to 0.1 eV per atom above the lowest, with another gap and another ranking of the magnetic orders.", "The ground state's moments on neptunium are the spins alone, without the orbital moments that spin–orbit coupling brings. The real moments on neptunium, and their order, may be quite different, or they may vanish.", "r²SCAN puts the filled 5f levels of neptunium too high and the empty ones too low, so the real gap may be much wider than r²SCAN's, as it was by 1.5 to 2 eV in our tests of three dioxides.", "With spin–orbit coupling a gap in r²SCAN is usually too narrow, so it needn't be nearer the real one than the gap without.", "r²SCAN can choose the wrong magnetic order, or give one to a crystal that really has none."], "caution": "Some of these results are doubtful; see the notes after them.", "structure": {"cell": {"a": 10.47, "c": 8.863}, "sites": [["Rb", "18f", 0.0474, 0.255, 0.6666], ["Np", "3a", 0, 0, 0], ["O", "18f", 0.0345, 0.1786, 0.1366]], "relaxed_in": "r²SCAN", "starting_structure": "a guess, made by putting other elements into another crystal's structure, and relaxing or resizing it with learned potentials"}, "values": {"refractive_index_at_long_wavelengths": 1.74, "electronic_permittivity": 3.03, "refractive_index_at_589_nm": 1.77, "birefringence_at_long_wavelengths": 0.001, "birefringence_at_589_nm": 0.001, "abbe_number": 33, "onset_of_direct_absorption_at_1_per_μm_eV": 4.83, "onset_above_band_gap_eV": 1.35, "onset_of_direct_absorption_at_10_per_μm_eV": 5.17, "direct_absorption_at_589_nm_per_μm": 0, "efficiency_of_an_ideal_solar_cell_0.5_μm_thick_by_direct_absorption_percent": 0.0}, "ground_state": {"method": "r²SCAN", "program": "dft", "energy_above_hull_meV_per_atom": 0, "magnetic_order": "ferromagnetic", "kind_of_order_is_decided_in_this_method": false}, "notes_on_the_results": {"notes": ["Every transition is moved up by 1.88 eV, which makes the least direct gap 3.60 eV, as in HSE06. The band gap in HSE06 is 3.48 eV, and without phonons nothing is absorbed between the two.", "The transition across r²SCAN's least direct gap, at Γ, is forbidden or nearly so: its Kane energy 2|p|²/m is under 0.01 eV. The first transition at that point whose mean Kane energy is 1 eV or more lies 2.15 eV higher.", "Direct absorption that is under 1 per μm, but can still matter in a thick piece, begins at the least direct gap of 3.60 eV.", "The polarisations' onsets lie close together: their spread, from where one reaches 1 per μm to where all do, is 0.04 eV.", "Up to 11 eV, the mean ε₂, smoothed by 0.1 eV, has 5 peaks, of which the lowest in energy and the most prominent are 3.0 at 5.4 eV, 3.9 at 7.1 eV, 4.4 at 7.8 eV and 2.0 at 8.5 eV.", "The shift exceeds the gap that it corrects, so the strength of the absorption near the edge is uncertain. Where that absorption is strong, the index is uncertain too, even at long wavelengths. In a magnet one shift for all transitions is crude, and those within an ion's own shell, which colour many such crystals, are missing. With Np, spin–orbit coupling could lower the edge by anything from almost nothing to about 1.2 eV, and no value from this spectrum is corrected for that. If p, d or f levels of Np form a band edge, spin–orbit coupling mixes them, which can brighten a weak or forbidden transition, though not one that parity forbids. r²SCAN misplaces the f levels of Np, so the transitions from or to them are unreliable.", "The remaining notes are on the crystal's structure and ground state.", "The magnetic order is undecided, since the lowest states are too close to rank with confidence."]}, "run_times": {"this_property": ["HSE06 single point with band energies, 2 runs (13 atoms, 3×3×3 k-mesh, bands at 3 k-points, spin-polarised): 93 s to 1.9 min each on 16 vCPUs (Intel Xeon).", "PBEsol+U single point, 2 runs (13 atoms, 3×3×3 k-mesh, spin-polarised): 13 to 15 s each on 4 vCPUs (Intel Xeon).", "PBEsol+U search for the lowest filling of the orbitals (13 atoms, 3×3×3 k-mesh, spin-polarised, light settings): 3.9 min on 4 vCPUs (Intel Xeon).", "r²SCAN single point with independent-particle optics, 2 runs (13 atoms, 160 k-points, spin-polarised): 26 s (1 k-point for the optics, 34 empty bands) and 4.3 min (66 empty bands, k·p interpolation between the k-points) on 16 vCPUs (Intel Xeon).", "Together these used 2.5 vCPU-hours."]}}